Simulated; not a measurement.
{"formula": "C36H30Cl4O2P2Ti", "space_group": "P-1", "property": "orbital make-up of the electronic states", "method": {"name": "r²SCAN+rVV10, with Löwdin's projections of the states", "program": "our DFT code", "known_error": "In our tests on 61 crystals, our DFT code and VASP agreed within 0.05 eV on a centre and 1 point on a share nine times in ten, but another choice of orbitals often changes a share by 10 to 60% of itself, and typically moves a centre by 0.1 eV, or by 0.3 for an early metal's d and 0.7 for a metal's p."}, "notes": ["Our DFT code projects the states on free atoms' orbitals, made orthogonal by Löwdin's method, and our own script averages over energy, so counts and shares are approximate.", "A shell's centre is the mean energy of the middle 80% of its filled states, over all its element's atoms, and its marks are the means around their 10% and 90% points. Its count includes its share of the bonds, so a formally empty shell has one too.", "What a shell has below the lowest energy that is counted, as in the 2s bands of N, O and F, is left out, so its count can be short.", "Energies are from the valence-band top, and states are counted down to −12 eV. A shell may have gaps between its marks, so its centre is a mean and needn't be a level. Weight in a distant band can pull a mark far out, and the centre too.", "The shares of the highest filled and the lowest empty state are means over any states that are degenerate with them. Those within 0.3 eV can differ, since a flatter band nearby can outweigh that state.", "The rest of the states lies in shells that aren't named, such as most elements' outer s, or in no orbital, as between the atoms. Most metals' empty p shells aren't projected on, so their neighbours' counts and shares take in part of that weight.", "The remaining notes are on the crystal's structure and ground state.", "In a crystal of molecules, the gap in r²SCAN+rVV10 was typically 35 to 45% narrower than by G₀W₀ in our tests."], "structure": {"cell": {"a": 9.285, "b": 9.402, "c": 10.253, "alpha": 101.46, "beta": 107.2, "gamma": 94}, "sites": [["Ti", "1a", 0, 0, 0], ["H", "2i", -0.0078, 0.7957, 0.4026], ["H", "2i", 0.0298, 0.4298, 0.0969], ["H", "2i", 0.0732, 0.3367, 0.8426], ["H", "2i", 0.088, 0.0774, 0.3763], ["H", "2i", 0.1632, 0.7003, 0.5935], ["H", "2i", 0.1809, -0.0128, 0.595], ["H", "2i", 0.2701, 0.472, 0.5345], ["H", "2i", 0.2568, 0.6072, 0.9154], ["H", "2i", 0.3595, 0.8604, 0.9326], ["H", "2i", 0.3945, 0.5526, 0.2472], ["H", "2i", 0.3788, 0.3986, 0.8248], ["H", "2i", 0.3692, 0.8015, 0.33], ["H", "2i", 0.4112, 0.0899, 0.1385], ["H", "2i", 0.4494, 0.0512, 0.742], ["H", "2i", 0.4615, 0.7034, 0.542], ["C", "2i", 0.0014, 0.6198, 0.2387], ["C", "2i", 0.0394, 0.6954, 0.3782], ["C", "2i", 0.0607, 0.4913, 0.205], ["C", "2i", 0.1356, 0.6426, 0.4846], ["C", "2i", 0.1593, 0.4389, 0.3116], ["C", "2i", 0.1961, 0.5141, 0.4516], ["C", "2i", 0.2055, 0.1072, 0.4434], ["C", "2i", 0.258, 0.0551, 0.564], ["C", "2i", 0.3065, 0.197, 0.4068], ["C", "2i", 0.3557, 0.627, 0.8826], ["C", "2i", 0.3905, 0.3184, 0.1991], ["C", "2i", 0.41, 0.0909, 0.6471], ["C", "2i", 0.4143, 0.7709, 0.8933], ["C", "2i", 0.4238, 0.5105, 0.832], ["C", "2i", 0.4485, 0.4624, 0.2084], ["C", "2i", 0.4596, 0.2299, 0.4883], ["C", "2i", 0.459, 0.2014, 0.1476], ["C", "2i", 0.4886, 0.8242, 0.392], ["P", "2i", 0.235, 0.2754, 0.2597], ["O", "2i", 0.1067, 0.1703, 0.1453], ["Cl", "2i", 0.1487, 0.0549, 0.8613], ["Cl", "2i", 0.1794, 0.8575, 0.1013]], "relaxed_in": "r²SCAN+rVV10", "starting_structure": "a measured one from the Crystallography Open Database"}, "values": {"filled_shells": {"Ti 3d": {"electrons_per_atom": 2.1, "centre_eV": -2.7, "lower_mark_eV": -5.8, "upper_mark_eV": -1.6}, "H 1s": {"electrons_per_atom": 0.7, "centre_eV": -5.13, "lower_mark_eV": -9.2, "upper_mark_eV": -2.5}, "C 2p": {"electrons_per_atom": 2.9, "centre_eV": -4.02, "lower_mark_eV": -8.9, "upper_mark_eV": -0.6}, "P 3p": {"electrons_per_atom": 1.8, "centre_eV": -5.57, "lower_mark_eV": -9.3, "upper_mark_eV": -2.1}, "O 2p": {"electrons_per_atom": 4.9, "centre_eV": -3.77, "lower_mark_eV": -7.1, "upper_mark_eV": -1.0}, "Cl 3p": {"electrons_per_atom": 5.5, "centre_eV": -1.17, "lower_mark_eV": -2.7, "upper_mark_eV": -0.2}}, "shares_within_0.3_eV_of_the_valence_band_top_percent": {"C 2p": 53, "Cl 3p": 46, "O 2p": 1, "the rest": 1}, "shares_within_0.3_eV_of_the_conduction_band_bottom_percent": {"Ti 3d": 79, "Cl 3p": 11, "O 2p": 4, "C 2p": 2, "P 3p": 1, "the rest": 3}, "shares_of_the_highest_filled_state_percent": {"Cl 3p": 77, "C 2p": 23}, "shares_of_the_lowest_empty_state_percent": {"Ti 3d": 80, "Cl 3p": 17, "C 2p": 1, "H 1s": 1, "the rest": 2}}, "ground_state": {"method": "r²SCAN+rVV10", "program": "our DFT code", "energy_above_hull_meV_per_atom": 142, "magnetic_order": "none"}, "notes_on_the_results": {"notes": ["The remaining notes are on the crystal's structure and ground state.", "Its volume ends 5% smaller than in the measured structure from which it began. The calculation leaves out thermal and zero-point expansion."]}, "run_times": {"this_property": ["Our DFT code, r²SCAN+rVV10 single point with density of states (75 atoms, 3×3×3 k-mesh, 252-point k-mesh for the density of states): 5.2 min on 16 vCPUs (Intel Xeon)."]}}